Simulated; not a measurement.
{"formula": "BaPr2CuO5", "space_group": "P4/mbm", "property": "orbital make-up of the electronic states", "method": {"name": "r²SCAN+U (U = 3 eV on Cu), with Löwdin's projections of the states", "program": "our DFT code", "known_error": "In our tests on eleven compounds of Cr to Ni, VASP's U, which acts on other orbitals than our DFT code's, gave the d states 1 to 9 points more of the valence edge, in one made the lowest empty state another band's, and moved the d states' centre up by up to 0.4 eV and the anion's p down by up to 0.6 in the five where those were compared, while another choice of orbitals often changes a share by 10 to 60% of itself."}, "notes": ["Our DFT code projects the states on free atoms' orbitals, made orthogonal by Löwdin's method, and our own script averages over energy, so counts and shares are approximate.", "A shell's centre is the mean energy of the middle 80% of its filled states, over all its element's atoms, and its marks are the means around their 10% and 90% points. Its count includes its share of the bonds, so a formally empty shell has one too.", "What a shell has below the lowest energy that is counted, as in the 2s bands of N, O and F, is left out, so its count can be short.", "Energies are from the valence-band top, and states are counted down to −12 eV, or −17 for Ba 5p. A shell may have gaps between its marks, so its centre is a mean and needn't be a level. Weight in a distant band can pull a mark far out, and the centre too.", "The U lowers the filled states of the shell that it acts on and raises the empty ones, so these figures depend on its size.", "The shares of the highest filled and the lowest empty state are means over any states that are degenerate with them. Those within 0.3 eV can differ, since a flatter band nearby can outweigh that state.", "The rest of the states lies in shells that aren't named, such as most elements' outer s, or in no orbital, as between the atoms. Most metals' empty p shells aren't projected on, so their neighbours' counts and shares take in part of that weight.", "The empty d shell of Ba is projected on for the shares, and not for the counts.", "The d shells of Ba and Pr are wide enough to take in part of the neighbours' states, so their weight in the filled states can be too high.", "These states are calculated without spin–orbit coupling, which would split Ba 5p.", "The remaining notes are on the crystal's structure and ground state.", "Pr is calculated as trivalent, with its 4f electrons held in the core, so their moment and levels are left out. Its PAW file is pslibrary's, regenerated with an added f projector that was set by agreement with VASP.", "Pr's filled 4f level can really lie above the anions' bands, and narrow the gap greatly.", "In our tests on ten oxides and oxychlorides of divalent Cu, the gap in r²SCAN with a U missed measured ones by 0.4 eV on average, and was from 1.0 too narrow to 0.4 too wide.", "r²SCAN+U can choose the wrong magnetic order, or give one to a crystal that really has none."], "caution": "The crystal's structure or ground state is in some doubt; see the notes after the results.", "structure": {"cell": {"a": 6.776, "c": 5.857}, "sites": [["Ba", "2a", 0, 0, 0], ["Pr", "4h", 0.1722, 0.6722, 0.5], ["Cu", "2d", 0, 0.5, 0], ["O", "2b", 0, 0, 0.5], ["O", "8k", 0.3612, 0.8612, 0.2398]], "relaxed_in": "r²SCAN+U (U = 3 eV on Cu)", "starting_structure": "a calculated one from the Materials Project"}, "values": {"filled_shells": {"Ba 5p": {"electrons_per_atom": 5.9, "centre_eV": -11.69, "lower_mark_eV": -11.8, "upper_mark_eV": -11.1}, "Pr 5d": {"electrons_per_atom": 1.3, "centre_eV": -2.77, "lower_mark_eV": -4.6, "upper_mark_eV": -1.5}, "Cu 3d": {"electrons_per_atom": 9.2, "centre_eV": -4.05, "lower_mark_eV": -5.4, "upper_mark_eV": -1.8}, "O 2p": {"electrons_per_atom": 5.0, "centre_eV": -2.23, "lower_mark_eV": -4.3, "upper_mark_eV": -1.0}}, "shares_within_0.3_eV_of_the_valence_band_top_percent": {"O 2p": 70, "Cu 3d": 20, "Pr 5d": 4, "the rest": 5}, "shares_within_0.3_eV_of_the_conduction_band_bottom_percent": {"Cu 3d": 55, "O 2p": 32, "Pr 5d": 6, "the rest": 6}, "shares_of_the_highest_filled_state_percent": {"O 2p": 75, "Cu 3d": 18, "Pr 5d": 3, "the rest": 4}, "shares_of_the_lowest_empty_state_percent": {"Cu 3d": 55, "O 2p": 30, "Pr 5d": 7, "Ba 5d": 1, "the rest": 7}, "other_spins_edge_below_the_valence_band_top_eV": 0.68, "other_spins_edge_above_the_conduction_band_bottom_eV": 0.63, "top_and_bottom_have_opposite_spins": true}, "ground_state": {"method": "r²SCAN+U", "program": "our DFT code", "energy_above_hull_meV_per_atom": 0, "magnetic_order_without_4f_moments": "ferromagnetic", "kind_of_order_is_decided_in_this_method": false}, "notes_on_the_results": {"notes": ["The highest energy at which Ba 5p holds most of the states is −11.40 eV, and the next band begins 5.35 eV above that.", "The remaining notes are on the crystal's structure and ground state.", "The magnetic order is undecided, since the lowest states are too close to rank with confidence.", "The gap depends on the order: in r²SCAN+U and on the same k-points, another state, with opposed spins and no net moment, has a gap that is 0.13 eV wider.", "The electrons with a U may settle in several states, and this is the lowest that a search found in this cell."]}, "run_times": {"this_property": ["Our DFT code, r²SCAN+U single point with density of states, 2 runs (18 atoms, 80 k-points, 640-point k-mesh for the density of states, spin-polarised): 50 to 56 s each on 16 vCPUs (AMD EPYC).", "Of these, the runs added for the analysis of the shells (methods run: r²SCAN+U) used 15 vCPU-minutes.", "Of these, the runs added for the analysis of the band edges (methods run: r²SCAN+U) used 13 vCPU-minutes.", "A calculation may also rest on runs that weren't added for it."]}}